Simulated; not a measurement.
{"formula": "K3Cr2VSe6", "space_group": "C2/m", "property": "band gap", "method": {"name": "HSE06, without phonons or spin–orbit coupling", "program": "dft", "known_error": "In our tests on 44 magnetic insulators of 3d metals, HSE06 missed the measured gap, mostly an edge of absorption, by 0.7 eV on average, and was usually too wide."}, "notes": ["The least direct gap is taken within one spin.", "HSE06's band edges were sought on its k-mesh, at points where the ground state's bands lie at or near their edges, and where its own levels pointed to a narrower gap. So a place that symmetry doesn't fix is usually taken from those bands, and is only rough.", "HSE06 can open a false gap in a magnetic chalcogenide, pnictide or intermetallic compound of V, Cr, Fe, Co or Ni that is really a metal, or make a real gap far too wide: in one of our tests three times the measured one.", "Coordinates of k are in the reciprocal axes of the conventional cell.", "The remaining notes are on the crystal's structure and ground state.", "r²SCAN can choose the wrong magnetic order, or give one to a crystal that really has none."], "values": {"band_gap_eV": 1.45, "gap_type": "indirect", "valence_top_at": "Γ", "conduction_bottom_at": "near k = (0.2, 1, 0.2)", "least_direct_gap_eV": 1.56, "least_direct_gap_at": "Γ"}, "structure": {"cell": {"a": 6.63, "b": 11.55, "c": 7.746, "beta": 106.74}, "sites": [["K", "2a", 0, 0, 0], ["K", "4g", 0, 0.3343, 0], ["Cr", "4h", 0, 0.1672, 0.5], ["V", "2d", 0, 0.5, 0.5], ["Se", "4i", 0.225, 0, 0.6819], ["Se", "8j", 0.2285, 0.332, 0.6829]], "relaxed_in": "r²SCAN", "starting_structure": "a calculated one from the Alexandria database"}, "ground_state": {"method": "r²SCAN", "program": "dft", "energy_above_hull_meV_per_atom": 13, "band_gap_eV": 0.45, "magnetic_order": "ferromagnetic"}, "notes_on_the_results": {"notes": ["Both edges belong to the majority spin."]}, "run_times": {"this_property": ["HSE06 single point with band energies (12 atoms, 30 k-points, bands at 6 k-points, spin-polarised): 49 s on 16 vCPUs (AMD EPYC)."]}}